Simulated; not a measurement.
{"formula": "Cs3CaSn2F9", "space_group": "P-3m1", "property": "refractive index and optical absorption", "method": {"name": "r²SCAN by independent particles, moved to HSE06's gap, without excitons, local fields, phonons or spin–orbit coupling", "program": "dft", "known_error": "In our tests on 54 crystals with direct gaps over 1.2 eV, it missed the refractive index measured below the gap by 3% on average, while Abbe numbers were about a quarter too high, and absorption near the edge was often only half the measured."}, "notes": ["The onsets rest on HSE06's gap, which is too narrow in such halides, and leave out excitons, which lower a real edge and so take back part of that error. In our tests on five, that gap lay from 1.5 eV under the measured edge of absorption to 0.3 above it.", "The remaining notes are on the crystal's structure and ground state.", "The gap of a halide in r²SCAN is typically 25 to 35% too narrow, by our tests.", "With spin–orbit coupling a gap in r²SCAN is usually too narrow, so it needn't be nearer the real one than the gap without."], "caution": "Some of these results are doubtful; see the notes after them.", "structure": {"cell": {"a": 6.595, "c": 8.074}, "sites": [["Cs", "1a", 0, 0, 0], ["Cs", "2d", "1/3", "2/3", 0.3345], ["Ca", "1b", 0, 0, 0.5], ["Sn", "2d", "1/3", "2/3", 0.8263], ["F", "3e", 0.5, 0, 0], ["F", "6i", 0.1605, 0.8395, 0.6606]], "relaxed_in": "r²SCAN", "starting_structure": "a calculated one from the Alexandria database"}, "values": {"refractive_index_at_long_wavelengths": 1.7, "electronic_permittivity": 2.88, "refractive_index_at_589_nm": 1.74, "birefringence_at_long_wavelengths": 0.003, "birefringence_at_589_nm": 0.004, "abbe_number": 21, "onset_of_direct_absorption_at_1_per_μm_eV": 4.32, "onset_above_band_gap_eV": 0.21, "onset_of_direct_absorption_at_10_per_μm_eV": 4.35, "direct_absorption_at_589_nm_per_μm": 0, "efficiency_of_an_ideal_solar_cell_0.5_μm_thick_by_direct_absorption_percent": 0.0}, "ground_state": {"method": "r²SCAN", "program": "dft", "energy_above_hull_meV_per_atom": 95, "magnetic_order": "none"}, "notes_on_the_results": {"notes": ["Every transition is moved up by 0.70 eV, which makes the least direct gap 4.32 eV, as in HSE06. The band gap in HSE06 is 4.11 eV, and without phonons nothing is absorbed between the two.", "The transition across r²SCAN's least direct gap, at Γ, is allowed: its Kane energy 2|p|²/m is 3.49 eV, as a mean over polarisations (5.2 across c and 0.00 along c). That is summed over the 2 transitions within about 0.03 eV of the lowest. Another strong transition lies only 0.03 eV higher, and isn't counted.", "Up to 11 eV, the mean ε₂, smoothed by 0.1 eV, has peaks of 2.8 at 5.3 eV, 2.7 at 5.9 eV, 0.58 at 7.2 eV and 2.2 at 9.3 eV.", "Spin–orbit coupling, which is left out, narrows the least direct gap by 0.28 eV, and may move the onsets by as much."]}, "run_times": {"this_property": ["HSE06 single point with band energies (15 atoms, 18 k-points, bands at 1 k-point): 9 s on 16 vCPUs (Intel Xeon).", "r²SCAN single point with independent-particle optics (15 atoms, 72 k-points, 128 bands, k·p interpolation between the k-points): 40 s on 4 vCPUs (Intel Xeon).", "r²SCAN single point with independent-particle optics (15 atoms, 72 k-points, 1 k-point for the optics, 36 empty bands): 8 s on 4 vCPUs (AMD EPYC).", "Together these used 5.6 vCPU-minutes."]}}